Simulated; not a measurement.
{"formula": "TiCo3Al2", "space_group": "Cmmm", "property": "plasma frequency and Fermi velocity", "method": {"name": "r²SCAN", "program": "The DFT code and BoltzTraP2 26.3.1", "known_error": "In our tests on 28 metals, its plasma frequencies missed the measured ones by 13% in the median and were mostly too high, most of all in the magnets Fe and FeSn, at 1.7 and 2.6 times the measured."}, "notes": ["BoltzTraP2 interpolated the bands from 605 irreducible k-points. The sums over the Fermi surface are at 300 K, without spin–orbit coupling. The plasma frequency is Drude's, unscreened. All electrons are taken to have one mean free path λ, which isn't calculated. Correlations that make electrons heavier are left out.", "These are the figures of the magnetic order that is given, and can change much with that order.", "The remaining notes are on the crystal's structure and ground state.", "r²SCAN puts the magnetic metals Cr, Fe and Co too low in energy beside many of their compounds, so one that has been made can seem unstable, most of all where that element is among its competing phases.", "r²SCAN can give a metal moments that are too large, or that the real one lacks, and can choose the wrong order."], "values": {"plasma_frequency_eV": 3.68, "rms_fermi_velocity_1e5_m_per_s": 4.78, "resistivity_times_mean_free_path_1e-16_ohm_m2": 17.8, "lowest_plasma_frequency_eV": 1.23, "highest_plasma_frequency_eV": 4.44, "resistivity_times_mean_free_path_along_best_axis_1e-16_ohm_m2": 12.3, "resistivity_times_mean_free_path_along_worst_axis_1e-16_ohm_m2": 113}, "structure": {"cell": {"a": 4.127, "b": 12.394, "c": 5.651}, "sites": [["Ti", "4i", 0, 0.1622, 0], ["Co", "4k", 0, 0, 0.2543], ["Co", "8n", 0, 0.3325, 0.2497], ["Al", "2b", 0.5, 0, 0], ["Al", "2c", 0.5, 0, 0.5], ["Al", "4j", 0, 0.1674, 0.5]], "relaxed_in": "r²SCAN", "starting_structure": "a calculated one from the Alexandria database"}, "ground_state": {"method": "r²SCAN", "program": "dft", "energy_above_hull_meV_per_atom": 45, "magnetic_order": "antiferromagnetic"}, "notes_on_the_results": {"notes": ["The plasma frequency is 4.44 eV along a, 4.42 along b and 1.23 along c, with a root mean square of 3.68. On their own k-mesh, these sums have 0.27 states per eV and atom at the Fermi level.", "The resistivity times λ is 12.3 × 10⁻¹⁶ Ω m² along b, 12.7 along a and 113 along c, with a harmonic mean of 17.8."]}, "run_times": {"this_property": ["r²SCAN single point with band energies, 6 runs (12 atoms, 576 k-points, spin-polarised): from 23 s (bands at 99 k-points) to 56 s (bands at 240 k-points) on 16 vCPUs, summing to 4.0 min.", "BoltzTraP2, band interpolation and Boltzmann transport, 3 runs (12 atoms, 10 bands): from 5 s (99 irreducible k-points) to 9 s (605 irreducible k-points) on 4 vCPUs (Intel Xeon), summing to 21 s.", "Together these used 66 vCPU-minutes."]}}